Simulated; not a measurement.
{"formula": "MgScGaS4", "space_group": "Pnma", "property": "core-level shift in X-ray photoemission", "of": {"line": "Sc 2p", "reference": "scandium, in space group 194"}, "method": {"name": "r²SCAN without spin–orbit coupling, with a core electron taken out of one atom in a supercell of 56 atoms, and the valence electrons relaxed (ΔSCF). Our own script subtracts the reference crystal's result", "program": "VASP 6.6.1, with our DFT code and pydefect 0.10.1 for a charged supercell's images", "known_error": "In our tests on 31 lines of mostly covalent crystals with a gap and no oxygen or halogen, it missed the measured shifts by 0.3 eV on average, usually too high, and by about 0.9 in diamond, AlN and ZnS, while in ionic oxides most shifts were about 1 eV too high."}, "notes": ["The hole leaves the supercell charged. The screening part includes a correction of +0.33 eV for its periodic images, with the electrons' permittivity of 5.1 to 6.1 that our DFT code gives in r²SCAN.", "Counted from the valence band's top, as the known error's measurements of such crystals are too, a shift tells as much of that top as of the atom's charge. Counted from the Fermi level, as most spectra are, the line would lie higher by up to that top's real distance from the conduction band. The top is r²SCAN's, whose error differs between kinds of state, so a small shift between two crystals with unlike tops may be the functional's.", "A positive shift is a higher binding energy than the reference's. The initial-state part is from the level's depth in the ground state, and the screening part is positive where the hole is screened less well than in the reference. Satellites, vibrations and surfaces are left out.", "The level's depth is from the crystal's own cell, and the screening part from two runs of the supercell with the same settings, with the hole and without. There the hole's atom is a species of its own, and the others may have softer PAW files.", "The reference was calculated at its measured structure.", "The remaining notes are on the crystal's structure and ground state.", "The gap in r²SCAN is typically 20 to 30% too narrow, by our tests."], "structure": {"cell": {"a": 12.864, "b": 7.454, "c": 6.085}, "sites": [["Mg", "4c", 0.234, 0.25, 0.4941], ["Sc", "4a", 0, 0, 0], ["Ga", "4c", 0.4098, 0.25, 0.9093], ["S", "4c", 0.0731, 0.25, 0.7494], ["S", "4c", 0.4095, 0.25, 0.2781], ["S", "8d", 0.1657, 0.5101, 0.2437]], "relaxed_in": "r²SCAN", "starting_structure": "a calculated one from the Open Quantum Materials Database"}, "values": {"binding_energy_from_the_valence_band_top_eV": 399.5, "binding_energy_shift_eV": 1.2, "initial_state_part_eV": -0.32, "screening_part_eV": 1.52, "counted_from": "the valence band's top", "reference_counted_from": "the Fermi level"}, "ground_state": {"method": "r²SCAN", "program": "our DFT code", "energy_above_hull_meV_per_atom": 0, "magnetic_order": "none"}, "run_times": {"this_property": ["Our DFT code, r²SCAN DFPT permittivity and Born charges with their ground state (28 atoms, 36 k-points, further k-points of its own for the field's response): 69 s on 16 vCPUs (AMD EPYC).", "pydefect, image-charge correction: 1 s on 4 vCPUs (AMD EPYC).", "Its runs, timed or not, include those on its reference."]}}